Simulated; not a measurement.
{"formula": "PtS", "space_group": "P4_2/m", "property": "spin–orbit splittings at the band edges", "method": {"name": "r²SCAN with spin–orbit coupling", "program": "dft", "known_error": "In our tests on 11 semiconductors with no atom heavier than tellurium, r²SCAN's split-off energies were typically 5% under the measured ones (in Carrier and Wei, arXiv:cond-mat/0403409), while its gaps are usually too narrow, and its spin splittings have had only one test against measurement (Sakano et al., arXiv:1205.3005)."}, "notes": ["The bands, and so the gap, were made self-consistent with spin–orbit coupling, with no atom moved.", "The crystal has an inversion, which with time reversal keeps every level twofold, so no band's spins are split.", "The remaining notes are on the crystal's structure and ground state.", "A real form can lie above another if it is made at high pressure or temperature. DFT can also misrank two forms, as r²SCAN puts rutile above anatase, and hcp Co above bcc."], "caution": "The crystal's structure or ground state is in some doubt; see the notes after the results.", "values": {"r²SCAN_gap_without_the_coupling_eV": 0.46, "r²SCAN_gap_with_the_coupling_eV": 0.39, "valence_top_at": "Γ", "conduction_bottom_at": "Γ", "valence_spin_splitting_meV": 0, "valence_spin_splitting_coefficient_α_eV_Å": 0, "conduction_spin_splitting_meV": 0, "conduction_spin_splitting_coefficient_α_eV_Å": 0}, "measured": ["Measured on PtS (P42/mmc): band gap 1.4 eV (powder, diffuse reflectance).", "Measured on PtS (P42/mmc): band gap 0.64 eV (thermal gap)."], "structure": {"cell": {"a": 6.449, "c": 6.618}, "sites": [["Pt", "2c", 0, 0.5, 0], ["Pt", "2e", 0, 0, 0.25], ["Pt", "4j", 0.4709, 0.2557, 0], ["S", "8k", 0.1936, 0.3073, 0.227]], "relaxed_in": "r²SCAN", "starting_structure": "a calculated one from the Materials Project"}, "ground_state": {"method": "r²SCAN", "program": "dft", "energy_above_hull_meV_per_atom": 36, "magnetic_order": "none"}, "notes_on_the_results": {"notes": ["Without the coupling, neither edge is a threefold level that lies clear of the other bands, so no split-off energy is given.", "The remaining notes are on the crystal's structure and ground state.", "The crystal lies 36 meV per atom above another structure of this formula, a measured one (COD 1011334) in space group P4_2/mmc.", "In r²SCAN, a gap as narrow as this crystal's is often half the real one, or less."]}, "run_times": {"this_property": ["r²SCAN+SOC single point with band energies (16 atoms, 54 k-points, with a search for the band edges): 7.8 min on 16 vCPUs (AMD EPYC)."]}}